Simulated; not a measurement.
{"subject": "A step of wet etching: the Si–Si bond of Si(SiH₃)₂F–SiH₃, attacked in water by HF₂⁻ with NH₄⁺, with 3 further water molecules", "context": "The cluster is a free molecule that stands for one site of silicon, with no lattice to hold it. The etchant is met in buffered HF. Clusters and etchants are crossed systematically, so this needn't be a workable etch, and one step's rate isn't a film's etch rate.", "cluster_smiles": "F[Si:1]([SiH3])([SiH3])[SiH3:2]", "etchant_smiles": "[F-:3].F.[NH4+]", "numbered_atoms": "1 is the centre, 2 leaves it, and 3 or an atom like it attacks. Protons on N, O, S and halogens are free to move, so the names are of the starting forms.", "total_charge": 0, "method": {"search": "A learned potential (OrbMol-v2), with a correction for the solvent that we fitted to DFT, searched at random for the complexes, intermediates and saddles, with protons passing directly or by way of the other molecules. It kept only paths on which the named etchant breaks the named bond, though a water may bind the centre too, and which leave the cluster's other bonds whole. So an attack by another of the molecules, on another bond or on a capping group may be faster. Most of that search ran on a quicker network that we taught to copy the potential, which then refined the lowest. All structures are closed shells, so no path by way of radicals, or of the solid's own electrons and holes, was searched.", "structures_and_vibrations": "B3LYP-D4 in PySCF, in a C-PCM continuum of water with SMD's radii (but at least 2 Å for metals), then converged the lowest candidates, followed each saddle downhill to both its ends by relaxations in short steps, and gave the vibrations, by differences of its forces. Its basis is def2-SVP on H to F, and def2-TZVP on heavier atoms without the main groups' f functions, with diffuse functions on N, chalcogens and halogens. Every structure, vibration and energy here is from DFT or beyond. ", "energies": "Final energies are single points by PySCF, in the def2-TZVPD basis with density fitting, in SMD's continuum of water at 25 °C, with SMD18's radii for Br and I and at least 2 Å for each metal. Elements past Kr have def2's scalar-relativistic core potentials, and there is no other relativity, no spin–orbit coupling and no counterpoise correction. The second continuum is C-PCM, with 1.2 times the van der Waals radii (1.32 Å for H, and at least 2.4 Å for metals) and no surface tensions. The values in a vacuum are on the same structures. There most ions with two or more negative charges don't bind their last electrons, which only the basis holds in. CCSD(T) is a composite estimate of its basis limit in a vacuum, with ωB97M-V's solvation energy added: Hartree–Fock in quadruple zeta, MP2's correlation extrapolated from triple and quadruple zeta (both by PySCF), and Psi4's DLPNO-CCSD(T) less its local MP2 in triple zeta, with its normal cut-offs, but for a tight one on pairs and looser ones on triples. The bases are jun-cc-pV(n+d)Z for H, B to F and Al to Cl, cc-pwCVnZ for the d block, and aug-cc-pwCVnZ less its highest diffuse shell for the heavier p block, with core potentials from Cu on. The d block's outer cores and the heavier p block's d shells are correlated, and other cores are frozen. On 14 small reactions of ours, the local approximation was 0.014 eV (0.6% of their mean size) from canonical CCSD(T) on average, and at most 0.04 eV (3%), and bound every complex a little too weakly.", "charges_and_bond_orders": "Charges, Wiberg's bond orders (both in intrinsic atomic orbitals) and frontier levels are ωB97M-V's in SMD. Atoms are numbered by their lines in that point's own structure, and angles are in degrees.", "free_energies": "A free energy adds to each method's energy the zero-point and thermal terms of a rigid rotor and harmonic oscillator, with Grimme's free-rotor entropy for soft modes, at 1 mol/L. Each state is the lowest arrangement that was found for it, with no symmetry number or entropy of conformers, so values are for one bond. Changes of conformer and of hydrogen bonds, the moves of protons away from an intermediate's centre or within the reactants' and products' complexes, and a metal's uptake of water are all taken to be fast.", "barriers_and_rates": "The barrier is the largest rise in free energy along the path, from the separate reactants, their complex, or any intermediate that is reached before that rise's top. B3LYP-D4, with estimated thermal terms, judges which minima off the path are so reached. But where such a minimum seemed deep enough to raise the barrier, and its way in lay within about 30 kJ/mol of that top, ωB97M-V at 25 °C settles it for all methods. Every method's barrier is along the path that is lowest by ωB97M-V, which needn't be its own lowest. Rates are Eyring's, with no tunnelling or recrossing. The continuum is that of pure water at 25 °C at every temperature, which is a rough stand-in for a hot or concentrated bath, and its own entropy is counted in the energy. Bringing molecules together costs a gas's entropy here, so a barrier from the separate reactants probably grows too fast with temperature, by roughly 15 kJ/mol in 100 K, and these rates give no reliable activation energy."}, "known_errors": "These calculations missed their check against measurements, in every method. On 31 measured rates of molecules in water, ωB97M-V's barriers are 13 kJ/mol (17%) off on average, which is over a hundredfold in rate. It orders 49 of 53 clearly different pairs of molecules' rates rightly, but its differences are about as far off as the measured ones are large. Against 19 etch rates of Si, Ge and their compounds, each taken as one site's barrier, it's 27 kJ/mol (30%) off, and orders only 16 of 21 clear pairs rightly, so it doesn't predict selectivities. Its 22 activation energies are 30 kJ/mol (51%) too low on average. No molecule tested an oxidation, fluoride's attack on Si, or any bond of Si or Ge but Si–O, and nothing tested HfO₂, ZrO₂, a low-k film or any III–V compound but AlN. For Si–Si and Si–H bonds, ωB97M-V's barriers are 4 kJ/mol (5%) off on average against five etch rates of silicon, in baths with no oxidant. In our own tests, three new searches in place of the one, with an earlier and less thorough way of following them up, moved 102 barriers by 4 kJ/mol (6%) on average, 13 of them by over 10, and by at most 26. Converging and vibrating the structures again in a triple-zeta basis on every atom moved 21 smaller cases' barriers by 1.2 kJ/mol (1.4%) on average, and by at most 4. The forces leave out the grid's response. Adding it, on a finer grid, moved 34 structures' free energies by 0.3 kJ/mol on average (0.4% of a typical barrier), and by at most 3.", "separate_reactants": {"about": "The zero of every level is the cluster alone at 1 mol/L, and the etchant together with its waters at 1 mol/L, each in the continuum. That leaves out the coming together of HF₂⁻ and NH₄⁺ from a dilute bath, whose free energy is +11 kJ/mol by ωB97M-V at 1 mol/L, from three waters round each.", "cluster": {"centre": "Si2", "centre's_charge": 0.55, "centre's_neighbours": [{"atoms": "Si2–Si5", "group": "SiH₃, which leaves", "length_ang": 2.353, "bond_order": 0.97, "charge": 0.38}, {"atoms": "Si2–F1", "group": "F", "length_ang": 1.655, "bond_order": 0.59, "charge": -0.59, "hydrogen_bonds_accepted": 0, "angle_from_the_leaving_atom": 108}, {"atoms": "Si2–Si3", "group": "SiH₃", "length_ang": 2.353, "bond_order": 0.97, "charge": 0.38, "angle_from_the_leaving_atom": 111}, {"atoms": "Si2–Si4", "group": "SiH₃", "length_ang": 2.353, "bond_order": 0.97, "charge": 0.38, "angle_from_the_leaving_atom": 111}], "highest_filled_eV": -9.659, "lowest_empty_eV": 0.557}, "etchant_with_its_waters": {"molecules": "HF₂⁻ + NH₄⁺ + 3 H₂O", "highest_filled_eV": -11.541}}, "mechanism": "associative: the centre takes a new group, and the bond breaks afterwards", "lowest_path_found": [{"point": "the reactants' complex", "molecules": "Si₄H₉F + HF + F⁻ + NH₄⁺ + 3 H₂O", "free_energy_at_25_C_kJ_per_mol": {"ωB97M-V": 14.0, "PBE0-D3(BJ)": 19.4, "r²SCAN-D4": 13.6, "LC-ωPBE-D3(BJ)": 15.2, "ωB97M-V in C-PCM": 21.5}, "energy_without_thermal_terms_by_ωB97M-V_kJ_per_mol": -48.4, "centre": "Si2", "centre's_charge": 0.56, "centre's_neighbours": [{"atoms": "Si2–Si5", "group": "SiH₃, which leaves", "length_ang": 2.345, "bond_order": 0.97, "charge": 0.39}, {"atoms": "Si2–F1", "group": "F", "length_ang": 1.686, "bond_order": 0.53, "charge": -0.63, "hydrogen_bonds_accepted": 0, "angle_from_the_leaving_atom": 104}, {"atoms": "Si2–Si3", "group": "SiH₃", "length_ang": 2.346, "bond_order": 0.97, "charge": 0.39, "angle_from_the_leaving_atom": 115}, {"atoms": "Si2–Si4", "group": "SiH₃", "length_ang": 2.346, "bond_order": 0.97, "charge": 0.39, "angle_from_the_leaving_atom": 115}]}, {"point": "held point 1", "what": "No lower saddle was found for this part, in which Si2–F6 forms and H21 moves from O10 to F7. In its place this is the structure relaxed with Si2–F6 held apart, from which DFT falls to the bonded side when it's let go.", "force_left_on_that_bond_eV_per_ang": 0.1, "free_energy_at_25_C_kJ_per_mol": {"ωB97M-V": 50.4, "PBE0-D3(BJ)": 47.8, "r²SCAN-D4": 42.1, "LC-ωPBE-D3(BJ)": 48.1, "ωB97M-V in C-PCM": 57.0}, "energy_without_thermal_terms_by_ωB97M-V_kJ_per_mol": -11.4, "centre": "Si2", "centre's_charge": 0.55, "centre's_neighbours": [{"atoms": "Si2–Si5", "group": "SiH₃, which leaves", "length_ang": 2.351, "bond_order": 0.96, "charge": 0.4}, {"atoms": "Si2–F1", "group": "F", "length_ang": 1.663, "bond_order": 0.58, "charge": -0.6, "hydrogen_bonds_accepted": 0, "angle_from_the_leaving_atom": 106}, {"atoms": "Si2–Si3", "group": "SiH₃", "length_ang": 2.356, "bond_order": 0.97, "charge": 0.37, "angle_from_the_leaving_atom": 111}, {"atoms": "Si2–Si4", "group": "SiH₃", "length_ang": 2.352, "bond_order": 0.97, "charge": 0.4, "angle_from_the_leaving_atom": 116}, {"atoms": "Si2–F6", "group": "F", "length_ang": 3.277, "bond_order": 0, "charge": -0.67, "hydrogen_bonds_accepted": 2, "angle_from_the_leaving_atom": 62}]}, {"point": "intermediate 1", "what": "an adduct", "molecules": "Si₄H₉F₂⁻ + HF + NH₄⁺ + 3 H₂O", "free_energy_at_25_C_kJ_per_mol": {"ωB97M-V": 18.4, "PBE0-D3(BJ)": 24.8, "r²SCAN-D4": 18.4, "LC-ωPBE-D3(BJ)": 21.5, "ωB97M-V in C-PCM": 23.2}, "energy_without_thermal_terms_by_ωB97M-V_kJ_per_mol": -41.9, "centre": "Si2", "centre's_charge": 0.58, "centre's_neighbours": [{"atoms": "Si2–Si5", "group": "SiH₃, which leaves", "length_ang": 2.342, "bond_order": 0.96, "charge": 0.39}, {"atoms": "Si2–F1", "group": "F", "length_ang": 1.706, "bond_order": 0.5, "charge": -0.64, "hydrogen_bonds_accepted": 0, "angle_from_the_leaving_atom": 102}, {"atoms": "Si2–Si3", "group": "SiH₃", "length_ang": 2.341, "bond_order": 0.97, "charge": 0.38, "angle_from_the_leaving_atom": 116}, {"atoms": "Si2–Si4", "group": "SiH₃", "length_ang": 2.342, "bond_order": 0.96, "charge": 0.39, "angle_from_the_leaving_atom": 116}, {"atoms": "Si2–F6", "group": "F", "length_ang": 2.218, "bond_order": 0.18, "charge": -0.65, "hydrogen_bonds_accepted": 2, "angle_from_the_leaving_atom": 79}]}, {"point": "saddle 1", "what": "Between the two ends of its descents, Si2–Si5 breaks, H23 moves from O10 to Si5 and H31 moves from F6 to O10.", "unstable_mode_per_cm": "318i", "that_mode_mostly_changes": ["Si5–H23", "O10–H23", "F6–H31"], "free_energy_at_25_C_kJ_per_mol": {"ωB97M-V": 86.3, "PBE0-D3(BJ)": 94.1, "r²SCAN-D4": 82.2, "LC-ωPBE-D3(BJ)": 102.5, "ωB97M-V in C-PCM": 95.9}, "energy_without_thermal_terms_by_ωB97M-V_kJ_per_mol": 34.4, "centre": "Si2", "centre's_charge": 1.13, "centre's_neighbours": [{"atoms": "Si2–Si5", "group": "SiH₃, which leaves", "length_ang": 3.634, "bond_order": 0.06, "charge": -0.14}, {"atoms": "Si2–F1", "group": "F", "length_ang": 1.643, "bond_order": 0.6, "charge": -0.59, "hydrogen_bonds_accepted": 0, "angle_from_the_leaving_atom": 175}, {"atoms": "Si2–Si3", "group": "SiH₃", "length_ang": 2.362, "bond_order": 0.94, "charge": 0.35, "angle_from_the_leaving_atom": 73}, {"atoms": "Si2–Si4", "group": "SiH₃", "length_ang": 2.362, "bond_order": 0.94, "charge": 0.35, "angle_from_the_leaving_atom": 74}, {"atoms": "Si2–F7", "group": "F", "length_ang": 1.628, "bond_order": 0.62, "charge": -0.58, "hydrogen_bonds_accepted": 0, "angle_from_the_leaving_atom": 84}], "other_changing_bonds": [{"atoms": "Si5–H23", "length_ang": 2.027, "bond_order": 0.35}, {"atoms": "F6–H31", "length_ang": 1.288, "bond_order": 0.29}, {"atoms": "O10–H23", "length_ang": 1.107, "bond_order": 0.54}, {"atoms": "O10–H31", "length_ang": 1.096, "bond_order": 0.54}]}, {"point": "the products' complex", "molecules": "Si₃H₆F₃⁻ + SiH₄ + NH₄⁺ + 3 H₂O", "free_energy_at_25_C_kJ_per_mol": {"ωB97M-V": -96.7, "PBE0-D3(BJ)": -63.8, "r²SCAN-D4": -78.2, "LC-ωPBE-D3(BJ)": -79.6, "ωB97M-V in C-PCM": -89.1}, "energy_without_thermal_terms_by_ωB97M-V_kJ_per_mol": -152.6, "centre": "Si2", "centre's_charge": 1.21, "centre's_neighbours": [{"atoms": "Si2–Si5", "group": "SiH₄, which leaves", "length_ang": 4.51, "bond_order": 0, "charge": 0.58}, {"atoms": "Si2–F1", "group": "F", "length_ang": 1.871, "bond_order": 0.35, "charge": -0.62, "hydrogen_bonds_accepted": 2}, {"atoms": "Si2–Si3", "group": "SiH₃", "length_ang": 2.355, "bond_order": 0.92, "charge": 0.3}, {"atoms": "Si2–Si4", "group": "SiH₃", "length_ang": 2.352, "bond_order": 0.92, "charge": 0.31}, {"atoms": "Si2–F6", "group": "F", "length_ang": 1.719, "bond_order": 0.49, "charge": -0.65, "hydrogen_bonds_accepted": 0}, {"atoms": "Si2–F7", "group": "F", "length_ang": 1.656, "bond_order": 0.59, "charge": -0.6, "hydrogen_bonds_accepted": 0}]}], "barrier": {"at_25_C_kJ_per_mol": {"ωB97M-V": 86.3, "PBE0-D3(BJ)": 94.1, "r²SCAN-D4": 82.2, "LC-ωPBE-D3(BJ)": 102.5, "ωB97M-V in C-PCM": 95.9}, "range_over_the_methods_kJ_per_mol": 20.3, "that_range_as_percent_of_ωB97M-V's_barrier": 24, "by_ωB97M-V_it_runs": "from the separate reactants to saddle 1", "its_parts_by_ωB97M-V_kJ_per_mol": {"energy_in_a_vacuum": 42.8, "the_continuum": -8.4, "zero_point_energy": -3.1, "thermal_enthalpy": -0.4, "minus_T_times_entropy": 55.4}, "the_same_rise_by_the_structures'_B3LYP-D4_kJ_per_mol": 111.0}, "rates": [{"celsius": 25, "barrier_by_ωB97M-V_kJ_per_mol": 86.3, "log10_of_the_rate_per_second_with_1_mol_per_L_of_etchant_with_its_parts_together": {"ωB97M-V": -2.3, "PBE0-D3(BJ)": -3.7, "r²SCAN-D4": -1.6, "LC-ωPBE-D3(BJ)": -5.2, "ωB97M-V in C-PCM": -4.0}}, {"celsius": 80, "barrier_by_ωB97M-V_kJ_per_mol": 96.9, "log10_of_the_rate_per_second_with_1_mol_per_L_of_etchant_with_its_parts_together": {"ωB97M-V": -1.5, "PBE0-D3(BJ)": -2.6, "r²SCAN-D4": -0.9, "LC-ωPBE-D3(BJ)": -3.9, "ωB97M-V in C-PCM": -2.9}}], "net_reaction": {"about": "That bond's reaction with the neutral reagent, between separate molecules in the continuum with no explicit water, each at 1 mol/L but for water, which is pure. Against eight measured equilibria, ωB97M-V's net reactions are 28 kJ/mol (109%) too favourable for the four in which HF replaces a borate's OH, and 6 (47%) off on average for the rest. Against the NBS tables (Wagman et al., J. Phys. Chem. Ref. Data 11, Suppl. 2, 1982), ωB97M-V in SMD hydrates a lone HF 14 kJ/mol (43%) too weakly, and a water 4 kJ/mol (16%) too strongly, which by itself makes the side with HF too high.", "smiles": "F + F[Si]([SiH3])([SiH3])[SiH3] >> F[Si](F)([SiH3])[SiH3] + [SiH4]", "free_energy_at_25_C_kJ_per_mol": {"ωB97M-V": -130.2, "PBE0-D3(BJ)": -105.8, "r²SCAN-D4": -123.8, "LC-ωPBE-D3(BJ)": -113.7, "CCSD(T)": -124.0, "ωB97M-V in C-PCM": -131.6}, "energy_without_thermal_terms_by_ωB97M-V_kJ_per_mol": -122.4}, "other_saddles_or_held_points": {"about": "These are the structures' own B3LYP-D4 energies, with no thermal terms, above the reactants' complex. None is on the paths above.", "list": [{"between": ["the products' complex", "an intermediate with the bond broken and a new group on the centre"], "is_a_saddle": true, "energy_kJ_per_mol": 92.9, "changing_bonds_ang": ["Si–H 2.01", "O–H 1.12"]}]}, "starts_in_the_search": 8236, "series": ["Si–SiH₃, with F or SiH₃ on the centre, in which what changes is the number of SiH₃ groups on the centre", "MF with three M′H₃ groups, one of which leaves, in which what changes is the elements M and M′", "Si(SiH₃)₂F–SiH₃ with each etchant"], "structures_ang": {"the separate cluster": ["F -0.665 1.652 -1.387", "Si -0.177 0.442 -0.370", "Si -0.262 -1.583 -1.567", "Si 2.020 0.928 0.317", "Si -1.659 0.408 1.457", "H 0.639 -1.534 -2.748", "H 0.185 -2.668 -0.656", "H -1.647 -1.870 -2.024", "H 2.937 0.975 -0.852", "H 2.462 -0.149 1.241", "H 2.073 2.232 1.028", "H -1.228 -0.676 2.378", "H -1.630 1.705 2.182", "H -3.047 0.138 1.001"], "the reactants' complex": ["F -3.908 -1.385 0.578", "Si -2.319 -0.856 0.390", "Si -1.756 -1.579 -1.769", "Si -2.479 1.471 0.638", "Si -1.163 -1.943 2.116", "F 1.878 3.197 -0.159", "F -0.042 -0.113 0.130", "N 1.370 1.336 1.895", "O 2.684 -0.072 -2.654", "O 0.856 1.627 -1.623", "O 2.043 -1.640 -0.507", "H -0.633 -2.552 -1.729", "H -2.912 -2.255 -2.424", "H -1.353 -0.439 -2.632", "H -3.882 1.891 0.916", "H -1.636 1.945 1.768", "H -2.035 2.172 -0.595", "H -0.490 -0.962 3.008", "H -2.085 -2.757 2.959", "H -0.128 -2.860 1.571", "H 1.669 2.146 1.319", "H 1.433 2.513 -0.841", "H 0.804 1.660 2.686", "H 0.798 0.700 1.282", "H 2.193 0.838 2.250", "H 2.549 -0.714 -1.911", "H 3.604 0.222 -2.576", "H 1.562 1.093 -2.080", "H 0.423 0.975 -1.009", "H 1.233 -1.139 -0.242", "H 1.722 -2.520 -0.755"], "held point 1": ["F -2.627 -3.573 -0.545", "Si -1.685 -2.261 -0.152", "Si -3.193 -0.556 0.455", "Si -0.376 -2.923 1.687", "Si -0.508 -1.697 -2.108", "F 1.252 -0.841 0.160", "F 1.699 2.045 -2.390", "N -0.445 2.462 -0.888", "O 2.861 2.322 1.327", "O 2.853 0.696 -0.798", "O 0.388 1.168 1.493", "H -2.442 0.675 0.807", "H -4.009 -0.973 1.627", "H -4.112 -0.249 -0.674", "H -0.080 -1.772 2.574", "H -1.185 -3.898 2.473", "H 0.881 -3.602 1.286", "H -1.377 -2.093 -3.255", "H -0.293 -0.235 -2.204", "H 0.774 -2.427 -2.250", "H 2.341 1.299 -1.549", "H -1.270 2.010 -1.292", "H 0.386 2.334 -1.534", "H -0.642 3.460 -0.761", "H -0.232 2.026 0.038", "H 3.455 2.082 2.055", "H 1.972 1.980 1.589", "H 3.009 1.313 -0.025", "H 2.160 -0.018 -0.422", "H 0.651 0.305 1.054", "H -0.206 0.941 2.222"], "intermediate 1": ["F -2.638 -3.363 -0.419", "Si -1.358 -2.250 -0.233", "Si -2.490 -0.214 -0.462", "Si -0.588 -2.784 1.914", "Si 0.046 -2.852 -2.009", "F 0.303 -0.802 0.020", "F 0.449 2.503 -2.226", "N -0.482 3.207 0.295", "O 3.046 1.840 0.664", "O 1.784 0.713 -1.454", "O 0.643 1.100 1.770", "H -2.377 0.603 0.777", "H -3.944 -0.401 -0.736", "H -1.926 0.588 -1.580", "H -0.682 -1.609 2.823", "H -1.368 -3.891 2.540", "H 0.836 -3.213 1.876", "H -0.492 -3.998 -2.796", "H 0.226 -1.713 -2.949", "H 1.393 -3.246 -1.514", "H 1.060 1.669 -1.893", "H -1.505 3.237 0.355", "H -0.194 3.010 -0.688", "H -0.104 4.114 0.588", "H -0.112 2.450 0.920", "H 3.808 1.355 1.015", "H 2.289 1.594 1.247", "H 2.364 1.108 -0.748", "H 1.190 0.080 -0.954", "H 0.462 0.312 1.190", "H 0.360 0.855 2.663"], "saddle 1": ["F -3.288 -0.957 -0.164", "Si -1.803 -0.790 0.518", "Si -1.380 -2.872 1.552", "Si -1.947 1.247 1.704", "Si 1.330 -0.468 2.331", "F 2.210 -0.047 -1.973", "F -0.873 -0.616 -0.807", "N -0.038 0.567 -3.340", "O -0.818 2.538 -1.490", "O 1.809 -1.826 -0.439", "O 1.655 2.066 -0.405", "H -1.002 -2.695 2.973", "H -0.324 -3.615 0.824", "H -2.640 -3.665 1.494", "H -0.671 1.993 1.730", "H -2.992 2.069 1.038", "H -2.392 0.949 3.089", "H 2.277 -1.117 3.319", "H 0.154 -0.199 3.238", "H 1.924 0.930 2.280", "H 0.856 0.255 -2.884", "H -0.442 1.338 -2.758", "H 1.515 -1.374 0.527", "H 0.149 0.903 -4.290", "H -0.697 -0.217 -3.384", "H -0.854 3.460 -1.785", "H 0.045 2.451 -1.011", "H 2.640 -2.305 -0.275", "H 1.666 1.721 0.504", "H 1.917 1.297 -0.965", "H 2.014 -1.019 -1.151"], "the products' complex": ["F 0.654 0.514 -1.304", "Si 2.158 0.599 -0.194", "Si 0.663 1.077 1.560", "Si 2.694 -1.509 -1.089", "Si 0.907 -3.036 2.163", "F 3.569 0.730 0.780", "F 2.620 1.902 -1.105", "N -1.584 -1.104 -1.036", "O -3.452 0.506 0.251", "O -0.725 2.687 -2.130", "O -2.512 3.041 -0.093", "H -0.484 0.129 1.563", "H 0.096 2.445 1.381", "H 1.292 1.029 2.908", "H 1.549 -2.449 -0.932", "H 2.956 -1.387 -2.552", "H 3.887 -2.150 -0.470", "H 1.616 -4.262 1.723", "H -0.317 -2.849 1.349", "H 0.536 -3.161 3.594", "H 1.801 -1.865 1.992", "H -1.359 -1.916 -0.450", "H -1.928 -1.432 -1.944", "H -0.724 -0.536 -1.173", "H -2.322 -0.519 -0.564", "H -0.164 1.927 -1.859", "H -4.339 0.481 -0.139", "H -0.108 3.427 -2.242", "H -1.841 2.958 -0.817", "H -1.996 3.282 0.693", "H -3.144 1.443 0.137"]}, "run_times": ["search by a learned potential (OrbMol-v2) plus a model of solvation (31 atoms): 859 s on 32 vCPUs (Intel Xeon).", "convergence of saddles, with the descents to their ends, by B3LYP-D4 in C-PCM water, in PySCF, 4 runs (31 atoms): 506 to 2,703 s each on 16 vCPUs (AMD EPYC, Intel Xeon).", "relaxation of the lowest candidates by B3LYP-D4 in C-PCM water, in PySCF, 3 runs (31 atoms): 509 to 576 s each on 16 vCPUs (AMD EPYC, Intel Xeon).", "vibrations by B3LYP-D4 in C-PCM water, in PySCF, 5 runs (31 atoms): 721 to 1,225 s each on 32 vCPUs (AMD EPYC, Intel Xeon).", "search by a learned potential (OrbMol-v2) plus a model of solvation, 3 runs (11 to 17 atoms): 17 to 483 s each on 16 vCPUs (AMD EPYC).", "relaxation of the lowest candidates by B3LYP-D4 in C-PCM water, in PySCF, 5 runs (2 to 17 atoms): 12 to 150 s each on 4 vCPUs (AMD EPYC).", "vibrations by B3LYP-D4 in C-PCM water, in PySCF, 2 runs (14 to 17 atoms): 146 to 161 s each on 16 vCPUs (AMD EPYC).", "search by a learned potential (OrbMol-v2) plus a model of solvation, 2 runs (2 to 5 atoms): 11 to 16 s each on 4 vCPUs (AMD EPYC).", "vibrations by B3LYP-D4 in C-PCM water, in PySCF, 3 runs (2 to 11 atoms): 7 to 132 s each on 4 vCPUs (AMD EPYC).", "def2-TZVPD single points in PySCF, in four functionals in SMD water, and in ωB97M-V also in C-PCM and a vacuum, 5 runs (31 atoms): 649 to 927 s each on 8 vCPUs (AMD EPYC, Intel Xeon).", "def2-TZVPD single points in PySCF, in four functionals in SMD water, and in ωB97M-V also in C-PCM and a vacuum, 5 runs (2 to 17 atoms): 11 to 171 s each on 4 vCPUs (AMD EPYC)."]}